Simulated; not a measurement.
{"step": "Rh(hfac)(CO)2* → Rh(hfac)(CO)* + CO*", "covered_by": "CH3*, 10 in the cell, or 5.6 a nm²", "abbreviations": {"hfac": "hexafluoroacetylacetonate, C5HO2F6"}, "face": "Rh(211)", "about": "Part of a network of reactions for the thermal atomic layer deposition of Rh on itself. The slab was cut from the crystal at rev-vdW-DF2's lattice (a = 3.811 Å), and is 8.4 Å thick, with its lowest 50% of atoms held. It has (111) terraces three atoms wide, between (100) steps. In rev-vdW-DF2's tests of this slab with Cl, CO and an adatom, a finer k-mesh than the energies' moved an energy of adsorption by up to 0.02 eV (1.3%), a wider cell (where the site was the same) by 0.006 eV (0.4%), and more held layers by 0.03 eV (1.7%), where the percentages are of those energies' mean size. The clean slab has no moment in rev-vdW-DF2, but r²SCAN+rVV10 has a magnetic state that is 2 meV an atom lower, which isn't used.", "method": "Plane-wave PAW DFT in our DFT code. rev-vdW-DF2 made the structures and vibrations, from starts that learned potentials proposed, and r²SCAN+rVV10, optB88-vdW and RPBE are single points on those structures. optB88-vdW is close kin to rev-vdW-DF2, so their agreement shows little. RPBE has no dispersion, so it binds large fragments too weakly, to the slab and to each other. A star marks what is adsorbed. Energies are electronic, with no zero-point energy unless they say so. PET-MAD ran with D3 dispersion. The slab is Rh120, with its lowest 60 atoms held, in a cell of 1.78 nm² by 25 Å, with a dipole correction. Its k-mesh is 2×2 shifted for structures and 2×2 shifted for energies, which are extrapolated from a Gaussian smearing of 0.2 eV. Each energy had a search for lower electronic states. rev-vdW-DF2's also tested for a magnet, and the other methods have spin only where it found one. In a bond or a structure the slab's atoms are marked (s) and the layer's (l), and z is from the slab's highest atom under the layer alone. Atoms count as bonded within 1.22 times the sum of their covalent radii plus 0.1 Å, and hollows of different stacking aren't told apart. Wavenumbers are with the slab held still, so by the reduced mass the stretch of a bond to one of its atoms is too low, by up to about half where that atom is much the lighter. The layer is held still too, so the stretch of a heavy atom's bond to one of its light atoms can be several times too low. The layer's copies are spectators, and whatever the equation names is added to them. Every structure has that same count, which stay whole on the slab but are arranged anew, and its energy is taken against the layer alone, as its own search arranged it, which needn't be the lowest way. What is added can squeeze the spectators into the rest of a small cell, which can cost more than on a wide face at this coverage. Only a metal atom that is added, bare or in a complex, may bond to spectators, and not if one of its ligands is their like. Any other bond to one counts as another species, and so as another step. Whether such a layer would form, or last at a process's temperature, isn't tested here. Each reactant and product is at its lowest found, in a cell of its own with the whole layer. But Rh(hfac)(CO)2* was sought by landing the free molecule, so a lower form may lie behind a barrier. A path may pass through such a form, and the values still count from the given one.", "the_layer_alone_in_rev-vdW-DF2": {"copies_by_their_bonds": {"C to 1 Rh": 6, "C to 2 Rh; H to 1 Rh": 4}}, "search": "The learned potential PET-MAD began 18 scans and 40 guesses with the bonds half made, tried tops in 80 further arrangements of the spectators, and refined the lowest. DFT tried 2 of its lowest paths, and a lower one may exist. Moves between sites, of the spectators too, are taken to be faster than the step.", "known_errors": ["Against 15 barriers of small molecules on Ru, Rh, Ir and NiAl, derived from measurements (three are those of functionals that match molecular beams, one of them RPBE), the mean absolute error was 0.41 eV (46% of the mean size) in rev-vdW-DF2, 0.50 (55%) in r²SCAN+rVV10, 0.35 (39%) in optB88-vdW and 0.16 (18%) in RPBE. On average rev-vdW-DF2 put the 7 from the gas 0.56 eV (77%) too low, the 5 splittings on the surface 0.29 eV (31%) too low and the 3 recombinations 0.28 eV (22%) too high. In rev-vdW-DF2, 29 differences between them of over 0.2 eV (0.87 on average) were 58% off, and 86% had the right sign. So rev-vdW-DF2 missed our pass mark (0.2 eV and 25%, with differences under 50% off and 85% right in sign). RPBE met it. Trends between faces are barely tested. No measured case had a halogen, a precursor or a large ligand, or was on Mo or a silicide.", "In all 26 whole reactions that were checked against tabulated enthalpies (of metal halides, carbonyls and RuO₄), all four methods put the way from the gaseous precursor to the film too far uphill, by a mean 1.6 to 1.9 eV a molecule (47% to 57% of the mean size). Their spread doesn't show this error, and how it's shared among the steps is unknown.", "That check is of clean faces. Among spectators only two values were checked, water's binding among O on Ru and CO's barrier to burning among O on Rh (with 0.44 of a layer, against the measured 0.5), and the mean absolute error was 0.18 eV (20% of the mean size) in rev-vdW-DF2, 0.33 (37%) in r²SCAN+rVV10, 0.18 (21%) in optB88-vdW and 0.27 (30%) in RPBE. These are too few for a pass.", "A lower arrangement may exist. A fragment that is no step's reactant has seldom had such a start.", "Of 161 random states and tops on covered faces, a search twice as long from another seed found one lower by over 0.1 eV for 29 (18%), by 1.12 eV at most, and only a higher one for 25. It found one for 1 of the 2 that had none.", "In 14 random cases with no spin in the narrower cells, VASP's r²SCAN+rVV10 gave the saddles' heights over their two ends within 0.008 eV of this program's on average (1.0% of their mean size), and 0.04 eV at worst."], "outcome": "The top is a saddle that was converged on DFT's forces, with a negative curvature along its mode. DFT relaxations from its two sides gave the structures before and after it. Those could stop at 0.05 eV/Å, so either may be a shelf and no true minimum.", "top_above_the_reactants_eV": {"covered": {"rev-vdW-DF2": 0.36, "r²SCAN+rVV10": 0.35, "optB88-vdW": 0.39, "RPBE": 0.36, "range": "0.04 eV, 11% of their mean size (0.04 eV without RPBE)"}}, "top_above_the_free_molecule_eV": {"covered": {"rev-vdW-DF2": -1.51, "r²SCAN+rVV10": -2.31, "optB88-vdW": -1.44, "RPBE": 2.54, "range": "4.85 eV, 249% of their mean size (0.87 eV without RPBE)", "signs": "differ, but only by RPBE's"}, "clean": {"rev-vdW-DF2": -3.77, "r²SCAN+rVV10": -4.64, "optB88-vdW": -3.74, "RPBE": -0.91}}, "entrance": "PET-MAD pressed the molecule through the layer onto the slab and lifted it off in several ways, and DFT relaxed only the highest point of the lowest one or two, with the height of its centre held and springs that keep its bonds from stretching far, which can raise it. A point whose layer then moved by over 0.8 Å is passed over, so the easiest way in may be lower. It lay 4.1 Å from the slab, and at -0.34 eV against the free molecule in rev-vdW-DF2. So no clear barrier over the gas was seen, but the potential may hide one further in. The layer moved by up to 0.6 Å in that relaxation, so a point further in may lie higher.", "rates": {"about": "By transition-state theory, at kT/h over the highest in free energy of the top and the two sides, with no tunnelling, diffusion or count of equivalent paths. Where two fragments meet, a constant is per site, and is to be multiplied by both coverages. The adsorbate's atoms vibrate harmonically on a rigid slab, with imaginary modes and those under 50 cm⁻¹ raised to that, which understates the entropy of what is loosely bound. They leave out the layer's own vibrations and the entropy of its arrangements. The products apart have no energy here, so no rise to them is counted.", "°C": [200, 300, 400], "forward": {"rev-vdW-DF2_zero_point_change_to_the_top_eV": 0.0, "rev-vdW-DF2_prefactor_over_the_top_at_300_°C_per_s": "4.1e+11", "log10_rate_constant_per_s": {"rev-vdW-DF2": [7.8, 8.5, 8.9], "r²SCAN+rVV10": [7.9, 8.5, 9.0], "optB88-vdW": [7.5, 8.2, 8.7], "RPBE": [7.8, 8.5, 8.9], "range": [0.4, 0.3, 0.3], "range_without_RPBE": [0.4, 0.3, 0.3]}}, "from_the_gas": {"about": "Of an ideal gas that is trapped at every collision, and then either leaves or takes this step, on 15 sites a nm². It assumes a free way to where the path begins, which may be a ready hole in the layer, so the real chance may be orders of magnitude lower.", "collisions_per_site_and_s_at_10_Pa": [4200.0, 3800.0, 3500.0], "log10_chance_per_collision_if_the_way_in_is_free": {"rev-vdW-DF2": [0.0, 0.0, 0.0], "r²SCAN+rVV10": [0.0, 0.0, 0.0], "optB88-vdW": [0.0, 0.0, 0.0], "RPBE": [-34.4, -29.7, -26.3], "range": [34.4, 29.7, 26.3], "range_without_RPBE": [0.0, 0.0, 0.0]}}}, "in_rev-vdW-DF2": {"apart": {"Rh(hfac)(CO)2*": "Rh to 5 Rh; C to 1 Rh (×3); C to 2 Rh"}, "along_the_path": {"before": {"eV_against_the_top_on_the_structures_mesh": -0.37, "parting_Rh1–C2_Å": 2.0, "bonded": "Rh to 5 Rh; C to 1 Rh (×4); C to 2 Rh"}, "top": {"eV_against_the_top_on_the_structures_mesh": 0.0, "parting_Rh1–C2_Å": 2.94, "bonded": "Rh to 5 Rh; C to 2 Rh (×2); C to 1 Rh (×3)"}, "after": {"eV_against_the_top_on_the_structures_mesh": -0.67, "parting_Rh1–C2_Å": 3.78, "bonded": "Rh to 4 Rh; C to 2 Rh (×2); C to 1 Rh (×3)"}}, "at_the_top": {"bonds_to_the_slab_Å": {"Rh1–Rh(s)": [2.46, 2.64, 2.64, 3.0, 3.08], "C2–Rh(s)": [1.99, 2.05], "C4–Rh(s)": [2.02], "C7–Rh(s)": [2.19], "C8–Rh(s)": [2.21, 2.31], "C10–Rh(s)": [2.24]}, "own_bonds_Å": {"C2–O3": 1.18, "Rh1–C4": 1.99, "C4–O5": 1.18, "Rh1–O6": 2.09, "O6–C7": 1.3, "C7–C8": 1.49, "C8–C10": 1.47, "Rh1–O11": 2.06, "C10–O11": 1.31, "C10–C12": 1.53, "C12–F13": 1.35, "C12–F14": 1.36, "C12–F15": 1.35, "C7–C16": 1.54, "C16–F17": 1.36, "C16–F18": 1.35, "C16–F19": 1.36}, "bader_charge_e": -1.0, "bader_charges_e": {"Rh1": 0.58, "C2": 0.79, "O3": -1.1, "C4": 0.85, "O5": -1.09, "O6": -0.98, "C7": 0.68, "C8": -0.17, "C10": 0.64, "O11": -0.99, "C12": 1.75, "F13": -0.61, "F14": -0.64, "F15": -0.64, "C16": 1.75, "F17": -0.64, "F18": -0.63, "F19": -0.61}, "work_function_eV": {"the_layer_alone": 4.57, "with_it": 5.28}, "wavenumbers_cm-1": "42i 49 59 72 75 82 88 91 120 126 131 141 150 175 184 212 212 223 230 270 289 315 347 353 362 381 399 415 422 443 457 473 491 499 556 565 584 623 651 715 753 796 908 983 1030 1061 1077 1092 1109 1163 1200 1256 1261 1334 1757 1817 3042", "to_the_nearest_spectators_Å": ["H9–H(l) 2.15", "F18–H(l) 2.25", "F15–H(l) 2.32"], "structure_Å": "Rh1 0.00 0.00 0.81; C2 -0.11 -2.94 0.73; O3 0.48 -3.24 1.70; C4 1.81 -0.56 1.44; O5 2.31 -0.83 2.47; O6 -1.02 -0.55 2.56; C7 -2.24 -0.14 2.35; C8 -2.60 1.23 1.90; H9 -3.56 1.58 2.32; C10 -1.54 2.24 1.82; O11 -0.30 1.91 1.52; C12 -1.56 3.34 2.89; F13 -1.01 2.87 4.03; F14 -2.82 3.75 3.19; F15 -0.85 4.42 2.52; C16 -3.19 -0.69 3.43; F17 -4.51 -0.52 3.11; F18 -3.00 -1.99 3.68; F19 -2.99 -0.01 4.59; Rh(s) -0.27 0.39 -1.60; Rh(s) 0.27 -2.25 -1.16; Rh(s) 1.61 2.12 -0.74; Rh(s) 2.20 -0.50 -0.55; Rh(s) -2.56 -0.15 0.18; Rh(s) -1.98 -2.81 0.05; Rh(s) -2.86 2.58 0.05; H(l) -5.57 1.99 1.69; H(l) -2.91 -3.16 1.76; H(l) -0.78 6.46 1.41"}}, "notes": ["In RPBE the reactant lies above the free molecule at this structure, so barriers and rates from that state mean little there."], "run_times": ["a search for a fragment's layers with the learned potential PET-MAD (240 atoms): 11,881 s on 16 vCPUs (Intel Xeon).", "anneals by molecular dynamics, and relaxations with a learned potential, and not DFT (160 atoms): 40 s on one shared H100.", "relaxations with a learned potential, and not DFT (160 atoms): 2 s on one shared H100.", "rev-vdW-DF2 relaxation of a slab in our DFT code, 4 runs (160 atoms): 486 to 2,025 s each on 16 vCPUs (AMD EPYC, Intel Xeon).", "rev-vdW-DF2 single point on a slab in our DFT code, with a search for lower electronic states, 3 runs (160 to 179 atoms): 247 to 1,271 s each on 16 vCPUs (Intel Xeon).", "a search for a fragment's poses with the learned potential PET-MAD (139 atoms): 3,197 s on 16 vCPUs (Intel Xeon).", "a search for a step's saddles with the learned potential PET-MAD, 2 runs (139 to 179 atoms): 1,406 to 3,242 s each on 16 vCPUs (AMD EPYC).", "a search for a fragment's poses among spectators with the learned potential PET-MAD (179 atoms): 2,241 s on 16 vCPUs (AMD EPYC).", "rev-vdW-DF2 search for a saddle and its ends in our DFT code, with the learned potential PET-MAD choosing the steps (179 atoms): 2,782 s on 16 vCPUs (AMD EPYC).", "r²SCAN+rVV10 single point on a slab in our DFT code, with a search for lower electronic states, 2 runs (160 to 179 atoms): 363 to 730 s each on 16 vCPUs (AMD EPYC, Intel Xeon).", "optB88-vdW single point on a slab in our DFT code, with a search for lower electronic states, 2 runs (160 to 179 atoms): 184 to 191 s each on 16 vCPUs (Intel Xeon).", "RPBE single point on a slab in our DFT code, with a search for lower electronic states, 2 runs (160 to 179 atoms): 101 to 114 s each on 16 vCPUs (AMD EPYC, Intel Xeon).", "rev-vdW-DF2 force constants of an adsorbate by finite differences in our DFT code, 4 runs (179 atoms): 1,230 to 4,666 s each on 16 vCPUs (AMD EPYC, Intel Xeon)."]}